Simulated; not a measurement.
{"formula": "KCaAsO4·8H2O", "space_group": "Amm2", "property": "orbital make-up of the electronic states", "method": {"name": "r²SCAN+rVV10, with Löwdin's projections of the states", "program": "our DFT code", "known_error": "In our tests on 61 crystals, our DFT code and VASP agreed within 0.05 eV on a centre and 1 point on a share nine times in ten, but another choice of orbitals often changes a share by 10 to 60% of itself, and typically moves a centre by 0.1 eV, or by 0.3 for an early metal's d and 0.7 for a metal's p."}, "notes": ["Our DFT code projects the states on free atoms' orbitals, made orthogonal by Löwdin's method, and our own script averages over energy, so counts and shares are approximate.", "A shell's centre is the mean energy of the middle 80% of its filled states, over all its element's atoms, and its marks are the means around their 10% and 90% points. Its count includes its share of the bonds, so a formally empty shell has one too.", "What a shell has below the lowest energy that is counted, as in the 2s bands of N, O and F, is left out, so its count can be short.", "Energies are from the valence-band top, and states are counted down to −12 eV, or −17 for K 3p and As 4s. A shell may have gaps between its marks, so its centre is a mean and needn't be a level. Weight in a distant band can pull a mark far out, and the centre too.", "The shares of the highest filled and the lowest empty state are means over any states that are degenerate with them. Those within 0.3 eV can differ, since a flatter band nearby can outweigh that state.", "The empty d shell of Ca is projected on for the shares, and not for the counts.", "The d shell of Ca is wide enough to take in part of the neighbours' states, so its weight in the filled states can be too high.", "The remaining notes are on the crystal's structure and ground state.", "The gap in r²SCAN+rVV10 is typically 20 to 30% too narrow, by our tests."], "caution": "Some of these results are doubtful; see the notes after them.", "values": {"filled_shells": {"K 3p": {"electrons_per_atom": 6.0, "centre_eV": -10.05, "lower_mark_eV": -10.1, "upper_mark_eV": -10.0}, "H 1s": {"electrons_per_atom": 0.4, "centre_eV": -6.21, "lower_mark_eV": -7.3, "upper_mark_eV": -3.4}, "As 4s": {"electrons_per_atom": 0.5, "centre_eV": -7.61, "lower_mark_eV": -8.2, "upper_mark_eV": -5.8}, "As 4p": {"electrons_per_atom": 1.2, "centre_eV": -3.6, "lower_mark_eV": -5.3, "upper_mark_eV": -2.3}, "O 2p": {"electrons_per_atom": 5.0, "centre_eV": -2.54, "lower_mark_eV": -6.7, "upper_mark_eV": -0.4}}, "shares_within_0.3_eV_of_the_valence_band_top_percent": {"O 2p": 98, "H 1s": 1, "the rest": 1}, "shares_within_0.3_eV_of_the_conduction_band_bottom_percent": {"H 1s": 26, "As 4s": 12, "O 2p": 12, "the rest": 50}, "shares_of_the_highest_filled_state_percent": {"O 2p": 99, "the rest": 1}, "shares_of_the_lowest_empty_state_percent": {"H 1s": 25, "As 4s": 11, "O 2p": 9, "the rest": 54}}, "structure": {"cell": {"a": 7.055, "b": 7.052, "c": 11.568}, "sites": [["K", "2a", 0, 0, -0.0012], ["Ca", "2a", 0, 0, 0.3077], ["H", "8f", 0.1111, 0.1477, 0.6587], ["H", "8f", 0.2709, 0.1506, 0.482], ["H", "8f", 0.3243, 0.2456, 0.8653], ["H", "8f", 0.3564, 0.1103, 0.2013], ["As", "2b", 0.5, 0, 0.6837], ["O", "4c", 0.2786, 0, 0.1811], ["O", "4c", 0.3005, 0, 0.6021], ["O", "4d", 0, 0.2225, 0.6812], ["O", "4e", 0.5, 0.2009, 0.7642], ["O", "8f", 0.2169, 0.2131, 0.4136]], "relaxed_in": "r²SCAN+rVV10", "starting_structure": "a calculated one from the Materials Project"}, "ground_state": {"method": "r²SCAN+rVV10", "program": "our DFT code", "energy_above_hull_meV_per_atom": 0, "magnetic_order": "none"}, "notes_on_the_results": {"notes": ["The highest energy at which K 3p holds most of the states is −10.00 eV, and the next band begins 1.70 eV above that.", "The rest of the states lies in shells that aren't named, such as most elements' outer s, or in no orbital, as between the atoms. At the conduction-band bottom it is so large that the named shells are a poor description. Most metals' empty p shells aren't projected on, so their neighbours' counts and shares take in part of that weight."]}, "run_times": {"this_property": ["Our DFT code, r²SCAN+rVV10 single point with density of states, 2 runs (31 atoms, 4×4×4 k-mesh, 648-point k-mesh for the density of states): 56 to 82 s each on 16 vCPUs (Intel Xeon).", "Of these, the runs added for the analysis of the shells (methods run: r²SCAN+rVV10) used 15 vCPU-minutes.", "Of these, the runs added for the analysis of the band edges (methods run: r²SCAN+rVV10) used 22 vCPU-minutes.", "A calculation may also rest on runs that weren't added for it."]}}